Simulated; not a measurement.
{"formula": "C4H12O3P2", "space_group": "C2/c", "property": "lattice thermal conductivity", "of": {"temperature_K": 300}, "method": {"name": "the phonons' Boltzmann equation with three-phonon, four-phonon and isotope scattering, and wave-like tunnelling between branches, on forces from r²SCAN+rVV10", "program": "The DFT code, phono3py 4.13 and FourPhonon 1.3, with our own scripts for the force constants", "known_error": "In our tests near 300 K, some in PBEsol, crystals that were too anharmonic for this method or had imaginary modes came out at 0.3 to 4 times the measured value."}, "notes": ["The crystal is taken as perfectly ordered, and any mixing of its elements on one kind of site, as in a solid solution, would usually lower the conductivity, and greatly if their masses differ widely.", "An element's sites are numbered in the order in which the structure lists them.", "Wavevectors q are in the reciprocal axes of the conventional cell.", "The remaining notes are on the crystal's structure and ground state.", "In a crystal of molecules, the gap in r²SCAN+rVV10 was typically 35 to 45% narrower than by G₀W₀ in our tests."], "caution": "Some of these results are doubtful; see the notes after them.", "values": {"conductivity_W_per_m_K": null}, "structure": {"cell": {"a": 7.886, "b": 8.48, "c": 11.989, "beta": 109.44}, "sites": [["C", "8f", -0.0001, 0.2059, 0.0315], ["C", "8f", 0.2597, 0.4101, 0.1876], ["H", "8f", 0.0157, 0.2627, 0.9537], ["H", "8f", 0.1047, 0.1168, 0.0641], ["H", "8f", 0.1328, 0.1516, 0.4922], ["H", "8f", 0.1596, 0.1957, 0.781], ["H", "8f", 0.209, 0.0402, 0.8871], ["H", "8f", 0.2865, 0.4959, 0.2589], ["P", "8f", 0.0269, 0.3586, 0.1379], ["O", "4e", 0, 0.2653, 0.25], ["O", "8f", 0.1009, 0.4924, 0.4001]], "relaxed_in": "r²SCAN+rVV10", "starting_structure": "a calculated one from the Materials Project"}, "ground_state": {"method": "r²SCAN+rVV10", "program": "dft", "energy_above_hull_meV_per_atom": 0, "magnetic_order": "none"}, "notes_on_the_results": {"notes": ["The conductivity isn't settled, since the calculation gives its phonons a mean width of 59.0% of their frequencies, counting none as over 100%, which is too wide for the method, whose limit is 8%. That width may be the method's error, since the crystal has stiff bonds, with phonons up to 3160 cm⁻¹, and where such bonds swing, as in a molecular ion, this method can overstate four-phonon scattering. Without four-phonon scattering, whose calculated rates are unsure once they are so high, the mean width would be 4.5%. The fitted force constants give no imaginary phonon.", "Much of the heat would pass by tunnelling between modes, which this method overestimates in a crystal of weakly bound layers, chains or molecules. The solution itself came to 3.27 W/(m K), as a mean over directions. That and the figures below may be far off, and count as no values. In our tests, crystals that were too anharmonic mostly came out at 0.4 to 0.9 times their measured conductivities, but CuI at 4 times. The force constants were fitted to the forces in 70 randomly displaced supercells, with Born charges found by perturbation theory with r²SCAN.", "By direction, the solution came to 2.80 W/(m K) along a, 3.70 along b and 3.34 along c. The lowest isn't settled, since much of it is tunnelling between modes, which this method overestimates across weakly bound layers or chains. The middle principal value, 3.34, may be too high, since 96% of it is tunnelling between modes, which this method overestimates across weakly bound chains or molecules.", "The heat capacity is 1.87 MJ/(m³ K). In displacements as large as classical thermal motion's, the cubic forces are 16% of the harmonic ones. The strongest bonds set that figure, which says little of a loosely held atom. Over all the modes, most of which carry little heat, the phonons' widths are on average 59.0% of their frequencies, and would be 4.5% without four-phonon scattering. Four-phonon collisions make 70% of the scattering of those that carry the heat.", "Half of the heat is carried by phonons below 37 cm⁻¹, and nine tenths below 86, in a spectrum that reaches 3160 and whose widest gap runs from 1472 to 3018. Half is carried by free paths of over 1.4 nm, in modes that hold 0.82% of the heat capacity. Half is carried by phonons that are faster than 2.0 km/s, and half by those that live longer than 0.73 ps. These medians follow whichever modes still carry the heat, so more scattering can raise them.", "By frequency, in steps of 25 cm⁻¹ from zero, the shares of the heat are 24, 45, 19, 3, 3, 1, 0, 0, 0 and 0%, with 5% above 250. By branch, counted from the lowest at each wavevector, the first 6 carry 24, 28, 22, 7, 5 and 2%, and the other 120 together 12%.", "These are the 8 modes with the largest shares of the heat on this mesh of 90 wavevectors, each with its number of equivalent wavevectors, its frequency, speed and lifetime, and their joint share: branch 1 at q = (0, 0, 1/3), ×2, 23 cm⁻¹, 2.8 km/s, 2.2 ps, 7.8%; branch 3 at q = (0, 0, 1/3), ×2, 37 cm⁻¹, 3.4 km/s, 1.3 ps, 7.0%; branch 2 at q = (1/5, 0, −1/5), ×2, 24 cm⁻¹, 2.7 km/s, 2.4 ps, 6.6%; branch 2 at q = (0, 1/3, 0), ×2, 31 cm⁻¹, 2.1 km/s, 1.9 ps, 5.7%; branch 3 at q = (1/5, 0, −1/5), ×2, 36 cm⁻¹, 3.8 km/s, 0.85 ps, 4.6%; branch 1 at q = (1/5, 0, 2/15), ×2, 19 cm⁻¹, 2.0 km/s, 2.5 ps, 4.5%; branch 2 at q = (1/5, 1/3, −1/5), ×4, 34 cm⁻¹, 2.1 km/s, 0.68 ps, 3.0%; branch 2 at q = (0, 1/3, 1/3), ×4, 37 cm⁻¹, 2.0 km/s, 0.72 ps, 2.8%. The modes nearest Γ also stand for the longer waves that the mesh misses, so their shares, and those of the lowest frequencies, depend on the mesh. The four-phonon rates are sampled at random, so the lifetime and share of a mode that is scattered mostly that way can be far off.", "It would be 13% higher without four-phonon scattering, the same with one isotope of each element, and the same by relaxation times. Tunnelling between modes gives 97% of it, or 3.2 W/(m K), which is left out of the shares of the heat above. In grains of 100 nm, whose walls scatter every phonon, it is 3.27 W/(m K), or 100% as much. That includes 3.2 W/(m K) of tunnelling, which was calculated again with the walls' scattering added to the modes' widths. Of the heat in those grains, tunnelling aside, half is carried below 37 cm⁻¹ and nine tenths below 89, and the lowest three branches carry 74%. Tunnelling isn't calculated again for the mean values without four-phonon scattering and with one isotope of each element, but is held at 3.2 W/(m K).", "By the fitted force constants, the lowest optical mode at Γ is 59 cm⁻¹, with 36% of its kinetic energy on C (26% on C2), 30% on O (29% on O2), 23% on P and 12% on H; and the lowest mode of the waves that double the cell, at q = (0, 0, 1/2), is 34 cm⁻¹, with 34% of its kinetic energy on P, 31% on O (22% on O2) and 28% on C (14% on C2 and 14% on C1). Under 40 cm⁻¹ the fit can be off by tens of cm⁻¹, and can hide a weak instability. A mode can be low because its atoms are heavy, so these shares needn't show which atom is held most loosely.", "At 300 K its phonons are strongly damped. Heat then also shifts their frequencies, which is left out, and can change the value by a third or more. The widths and the four-phonon share may be too high, and the conductivity too low, since the crystal has stiff bonds, with phonons up to 3160 cm⁻¹, and where such bonds swing, as in a molecular ion, this method can overstate four-phonon scattering. Hydrogen's zero-point motion is large, and its effect on the force constants is left out. In our test, r²SCAN gave LiH 1.5 times its measured conductivity, and NaH 3 times a pressed pellet's.", "In its harmonic spectrum, by frozen waves, a mode at Γ or on the zone's boundary is too soft, beside the calculation's noise, to be sure of its frequency or that it's real.", "The remaining notes are on the crystal's structure and ground state.", "Learned potentials relaxed some other structures of this formula and put them higher, and DFT didn't calculate them, so one may still be lower."]}, "run_times": {"this_property": ["Drawing of randomly displaced supercells: 6 s on 4 vCPUs (Intel Xeon).", "r²SCAN+rVV10 single point, 74 runs: from 3 s (126 atoms, 2 k-points) to 41 s (126 atoms, 2×2×2 k-mesh) on 16 vCPUs, summing to 13 min.", "r²SCAN DFPT permittivity and Born charges with their ground state (42 atoms, 24 k-points, further k-points of its own for the field's response): 11 s on 16 vCPUs (AMD EPYC).", "phono3py and FourPhonon, phonon Boltzmann transport with three-phonon scattering and randomly sampled four-phonon processes, after a fit of force constants to given forces (42 atoms, 90 three-phonon q-points): 16 min on 16 vCPUs (AMD EPYC).", "Together these used 7.6 vCPU-hours."]}}